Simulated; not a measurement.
{"property": "how strain changes a hop's barrier", "host": "wurtzite GaN", "formula": "GaN", "defect": "an interstitial O", "symbol": "O_i", "method": "Plane-wave PAW DFT, in a supercell of 156 sites with one k-point away from Γ, Gaussian smearing of 0.01 eV and no symmetry, at 0 K and without vibrations, dispersion or spin–orbit coupling. The starts are the lowest form and the highest saddle of the lowest path for long-range travel that a search with elastic bands had found in r²SCAN, without strain and with an older build. r²SCAN relaxed the atoms to 0.005 eV/Å without strain, and to 0.01 at each strain of the series. The saddle, to twice those forces, came from a minimum-mode search that tested its curvature and order once but not its ends, and was mostly followed by relaxations across that mode and our own Newton steps along it. HSE06 and PBEsol each moved the atoms again, without strain. Each method has its own lattice and elastic constants, and its cutoff's middle is 570 eV in r²SCAN, 510 eV in HSE06 and 510 eV in PBEsol. Each relaxed cell was searched for lower electronic states. A strained one starts from the unstrained structure and magnetic order, so another form may come lower under strain. Dipoles come from the stress less the perfect supercell's, averaged over the defect's own symmetry.", "known_error": "This kind missed its check against measurements. The main methods missed five measured migration volumes, all small, by 93% of their mean size on average. Only one was in a host with a gap, germanium, where r²SCAN has the right sign but over twice the size. No saddle's anisotropy was checked. A migration volume can depend on the supercell's size, mostly in oxides and Ge. In r²SCAN a larger supercell changed 13 of 77 migration volumes by over 10% and 0.5 Å³, with a median of 19% among those. Ten of them were among the 32 in oxides, and two among the five in Ge.", "definitions": "Strain and stress are positive in tension. The conventional cell's a lies along x and its b in the plane of x and y, and tensors are listed as xx, yy, zz, yz, xz and xy. The elastic dipole is minus the formation energy's slope in the strain, with the atoms' chemical potentials fixed. The relaxation volume is that energy's slope in the pressure, where 1 Å³ is 6.24 meV/GPa. It's the crystal's change of volume at a fixed number of sites. An atom's listed neighbours are only its nearest, and may leave out bonds that are over about a tenth longer. The barrier is the saddle's energy over the lowest form's, which needn't lie beside it, and leaves out the defect's formation. The migration dipole is the saddle's less the mean over the lowest form's orientations, and a positive migration volume means that pressure raises the barrier. Under biaxial strain the crystal is a film on the named plane with a free face, and under uniaxial stress a bar along the named direction with free sides, both by linear elasticity. Slopes are for the printed orientation under each equivalent plane or direction. The series takes at each sign the one that lowers the energy most, as if the defect could turn, and does so for the form and the saddle separately, so it gives the easiest copy of this hop, which needn't be enough for long-range travel. The barrier's slopes hold only while a strain splits the lowest form's orientations by less than kT.", "notes": ["Another form lay within 0.15 eV of the lowest, and could fall below it under strain.", "Another path's top lay within 0.15 eV of this saddle, and could come lower under strain.", "This charge needn't be the stable one at a given Fermi level.", "Without strain, one such path runs only within one plane, or any equivalent one, and the search found none as low that spreads further."], "host_crystal": {"space_group": "P6_3mc", "a_b_c_Å": {"r²SCAN": [3.184, 3.184, 5.184], "HSE06": [3.185, 3.185, 5.178], "PBEsol": [3.183, 3.183, 5.185]}, "volume_per_atom_Å3": {"r²SCAN": 11.38, "HSE06": 11.37, "PBEsol": 11.37}, "bulk_modulus_GPa": {"r²SCAN": 196, "HSE06": 199, "PBEsol": 189}, "elastic_constants_in_r²SCAN_GPa": {"C11": 362, "C12": 133, "C13": 94, "C33": 400, "C44": 98, "C66": 115}, "band_gap_eV": {"r²SCAN": 2.37, "HSE06": 3.22, "PBEsol": 1.89}, "gap_under_pressure_meV_per_GPa": {"r²SCAN": 35.7, "HSE06": 38.6, "PBEsol": 34.9}}, "lowest_form": {"charge": 0, "net_spin_μB": 0, "structure_in_r²SCAN": {"point_group_within_0.1_Å": "m", "in_words": "One O lies between the sites, with 1 N at 1.46 Å and 2 Ga at 1.81 to 1.95 Å. One N has 1 O at 1.46 Å, 2 Ga at 1.89 Å and 1 Ga at 2.11 Å, and lies 0.55 Å from a site of N, which in the perfect crystal has 4 neighbours at a mean 1.95 Å. The host's other largest moves are Ga by 0.46 Å.", "nearest_atoms_Å": ["N -0.34 0.19 0.62", "O 0.34 -0.19 -0.62", "Ga -0.18 0.11 -2.33", "Ga -0.24 2.07 0.82", "Ga -1.92 -0.82 0.82", "Ga 1.49 -0.86 0.80"]}, "Bader_charges_and_volumes_in_r²SCAN": "O -0.96 e and 10.3 Å³; N -1.00 e and 11.1 Å³; the perfect host's Ga +1.67 e and 9.2 Å³; the perfect host's N -1.67 e and 13.6 Å³", "elastic_dipole_eV": {"r²SCAN": [11.0, 8.2, 19.3, 0.2, -0.4, -2.4], "HSE06": [11.1, 8.4, 19.1, 0.3, -0.5, -2.4], "PBEsol": [10.4, 7.8, 18.8, 0.1, -0.1, -2.3]}, "relaxation_volume_Å3": {"r²SCAN": 10.5, "HSE06": 10.4, "PBEsol": 10.5}}, "saddle": {"charge": 0, "net_spin_μB": 0, "structure_in_r²SCAN": {"point_group_within_0.1_Å": "m", "in_words": "One O lies between the sites, with 1 Ga at 1.75 Å and 2 N at 1.93 Å. The host's other largest moves are N by 0.37 Å, N by 0.37 Å and Ga by 0.34 Å.", "nearest_atoms_Å": ["O 0.00 0.00 0.00", "Ga -1.28 -0.74 0.94", "N 0.84 -1.74 0.01", "N -1.08 1.60 0.01"]}, "Bader_charges_and_volumes_in_r²SCAN": "O -0.86 e and 9.8 Å³", "elastic_dipole_eV": {"r²SCAN": [15.1, 13.1, 9.7, -0.7, -1.1, 1.8], "HSE06": [14.9, 12.9, 9.8, -0.6, -1.1, 1.7], "PBEsol": [14.4, 12.2, 9.6, -0.6, -1.0, 1.9]}, "relaxation_volume_Å3": {"r²SCAN": 10.3, "HSE06": 10.1, "PBEsol": 10.2}}, "hop": {"largest_moves_between_its_ends": "O by (0.9, -1.6, 0.0) Å", "barrier_eV": {"r²SCAN": 1.78, "HSE06": 2.17, "PBEsol": 1.62}, "migration_dipole_eV": {"r²SCAN": [5.5, 3.5, -9.6, -0.7, -1.1, 1.8], "HSE06": [5.1, 3.2, -9.3, -0.6, -1.1, 1.7], "PBEsol": [5.3, 3.1, -9.2, -0.6, -1.0, 1.9]}, "migration_volume_Å3": {"r²SCAN": -0.2, "HSE06": -0.3, "PBEsol": -0.2}, "slopes_of_the_barrier": {"meV_per_%_of_biaxial_strain": {"(0 0 1)": {"r²SCAN": -135, "HSE06": -127, "PBEsol": -128}}, "meV_per_%_of_strain_under_uniaxial_stress": {"[1 0 0], [1 1 0]": {"r²SCAN": -59, "HSE06": -56, "PBEsol": -58}, "[0 1 0]": {"r²SCAN": -18, "HSE06": -18, "PBEsol": -13}}}, "classical_rates_with_an_assumed_prefactor_of_1e13_per_s": {"at_400_°C": {"log10_of_hops_per_s": {"r²SCAN": -0.3, "HSE06": -3.2, "PBEsol": 0.9}, "factor_at_1_GPa_of_pressure": {"r²SCAN": 1.0, "HSE06": 1.0, "PBEsol": 1.0}, "range_of_the_methods_in_decades": 4.1}, "at_1000_°C": {"log10_of_hops_per_s": {"r²SCAN": 5.9, "HSE06": 4.4, "PBEsol": 6.6}, "factor_at_1_GPa_of_pressure": {"r²SCAN": 1.0, "HSE06": 1.0, "PBEsol": 1.0}, "range_of_the_methods_in_decades": 2.2}}}, "agreement_of_the_methods": "Each of the defect's volumes and slopes has 3 methods. Of the 5 that aren't close to zero, they agree on every sign, and their range is a median 6% of the largest size.", "series_in_r²SCAN": {"hydrostatic_pressure": {"volume_change_%": [-1.5, 0.0, 1.5], "pressure_GPa": [3.05, 0.0, -2.84], "lowest_form": {"change_in_formation_energy_meV": [196, 0, -189], "mean_distance_from_O_to_its_1_nearest_N_Å": [1.453, 1.457, 1.46]}, "saddle": {"change_in_formation_energy_meV": [192, 0, -187], "mean_distance_from_O_to_its_1_nearest_Ga_Å": [1.751, 1.754, 1.757]}, "barrier_eV": [1.779, 1.783, 1.785]}, "biaxial_strain_on_(0 0 1)": {"strain_%": [-2.0, -1.0, 0.0, 1.0, 2.0], "stress_GPa": [-9.67, -4.67, 0.0, 4.32, 8.31], "volume_change_per_unit_strain": 1.53, "lowest_form": {"change_in_formation_energy_meV": [152, 86, 0, -161, -393], "mean_distance_from_O_to_its_1_nearest_N_Å": [1.445, 1.451, 1.457, 1.451, 1.451]}, "saddle": {"change_in_formation_energy_meV": [484, 239, 0, -234, -460], "mean_distance_from_O_to_its_1_nearest_Ga_Å": [1.749, 1.751, 1.754, 1.757, 1.76]}, "barrier_eV": [2.114, 1.936, 1.783, 1.71, 1.716]}, "uniaxial_stress_along_[1 0 0]_unless_another_is_named": {"strain_%": [-1.0, 0.0, 1.0], "stress_GPa": [-3.1, 0.0, 2.98], "volume_change_per_unit_strain": 0.52, "lowest_form": {"direction": ["[1 1 0]", null, "[1 0 0]"], "change_in_formation_energy_meV": [-3, 0, -59], "mean_distance_from_O_to_its_1_nearest_N_Å": [1.455, 1.457, 1.458]}, "saddle": {"direction": ["[0 1 0]", null, "[1 0 0]"], "change_in_formation_energy_meV": [54, 0, -98], "mean_distance_from_O_to_its_1_nearest_Ga_Å": [1.756, 1.754, 1.756]}, "barrier_eV": [1.84, 1.783, 1.743]}}, "run_times": ["r²SCAN relaxation and search for lower states of the perfect supercell, in the DFT code (156 atoms): 181 s on 8 vCPUs (AMD EPYC).", "r²SCAN relaxation and search for lower states, in the DFT code (157 atoms): 130 s on 8 vCPUs (AMD EPYC).", "r²SCAN relaxations and searches for lower states under strain of the perfect supercell, in the DFT code, 5 runs (156 atoms): 207 to 513 s each on 8 vCPUs (AMD EPYC).", "r²SCAN relaxations and searches for lower states under strain, in the DFT code (157 atoms): 1,193 s on 8 vCPUs (AMD EPYC).", "r²SCAN saddle search and search for lower states, in the DFT code (157 atoms): 872 s on 8 vCPUs (AMD EPYC).", "r²SCAN saddle searches and searches for lower states under strain, in the DFT code (157 atoms): 1,490 s on 8 vCPUs (AMD EPYC).", "HSE06 relaxation and search for lower states of the perfect supercell, in the DFT code (156 atoms): 30 s on one H200.", "HSE06 relaxation and search for lower states, in the DFT code (157 atoms): 44 s on one H200.", "HSE06 saddle search and search for lower states, in the DFT code (157 atoms): 38 s on one H200.", "PBEsol relaxation and search for lower states of the perfect supercell, in the DFT code (156 atoms): 77 s on 8 vCPUs (AMD EPYC).", "PBEsol relaxation and search for lower states, in the DFT code (157 atoms): 85 s on 8 vCPUs (AMD EPYC).", "PBEsol saddle search and search for lower states, in the DFT code (157 atoms): 81 s on 8 vCPUs (AMD EPYC)."]}